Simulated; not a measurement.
{"formula": "PdTi3Te6", "space_group": "R-3", "property": "optical response and colour of a metal", "method": {"name": "r²SCAN", "program": "dft", "known_error": "In our tests on 21 metals, its reflectance near 633 nm missed the measured one by 4 percentage points in the median, but by 19 to 28 in copper, TiN and AuAl₂, and in an earlier test by 38 in VN."}, "notes": ["The spectrum is that of independent particles, without local fields or spin–orbit coupling. The free electrons' damping isn't calculated, but taken as 0.1 eV. The transitions between bands are smeared by 0.1 eV, and their lifetimes, which would smooth peaks and dips, are left out.", "A reflectance is a flat surface's at normal incidence, and the colour is that of its mirror reflection in daylight. They and ε are means over polarisations. The film is free-standing and has that mean ε, and the sunlight is AM1.5G. The sphere is far smaller than the wavelength, and a value for a range is a mean over photon energy.", "The lowest plasmon is taken as the first energy at which ε₁ rises through zero with an ε₂ under 2, or under 5 if that zero is sharp. The strongest peak of energy loss can lie far higher. Over 8 eV ε₁ often grazes zero, so the plasmon can be many eV wide, and another zero could have counted. Its energy hasn't been tested against measurement."], "structure": {"cell": {"a": 6.681, "c": 19.739}, "sites": [["Pd", "3a", 0, 0, 0], ["Ti", "3b", 0, 0, 0.5], ["Ti", "6c", 0, 0, 0.1634], ["Te", "18f", 0.0018, 0.3428, 0.9178]], "relaxed_in": "r²SCAN", "starting_structure": "a calculated one from the Open Quantum Materials Database"}, "values": {"unscreened_plasma_energy_of_free_electrons_eV": 2.41, "least_unscreened_plasma_energy_over_polarisations_eV": 2.31, "polarisation_of_plasmon_and_onset": "none, as they are those of the mean ε", "lowest_plasmon_eV": 17.63, "interband_onset_eV": null, "reflectance_percent": {"450 nm": 43, "550 nm": 43, "633 nm": 41, "650 nm": 43}, "permittivity_at_633_nm": {"ε1": 3.7, "ε2": 12}, "interband_ε2": {"0.5 eV": 38, "0.75 eV": 36, "1 eV": 18, "1.25 eV": 15, "1.5 eV": 18, "2 eV": 12, "3 eV": 11, "5 eV": 7.6}, "colour_CIELAB": {"L*": 71, "a*": 1, "b*": 0, "C*": 1}, "sunlight_absorbed_by_an_opaque_piece_percent": 53, "daylight_through_a_10_nm_film_percent": 34, "width_of_hyperbolic_range_eV": 0.0, "absorption_of_a_small_sphere_in_water_um2_per_um3": {"400 to 700 nm": 16, "700 to 1350 nm": 7.0}, "mean_interband_ε2_from_800_to_2500_nm": 24}, "ground_state": {"method": "r²SCAN", "program": "dft", "energy_above_hull_meV_per_atom": 27, "magnetic_order": "none"}, "notes_on_the_results": {"notes": ["The free electrons' plasma energy is 2.41 eV (2.5 across c and 2.3 along c). The mean ε₁ first rises through zero at 0.45 eV, but with an ε₂ of 45 that is too damped to count as a plasmon. The lowest zero that is sharp, or has little loss, is the plasmon at 17.63 eV.", "The mean ε₂ of the transitions between bands is already over 1 at 0.3 eV, the lowest energy that is looked at, so no onset is given. A clear window, in which it stays under 1 just above the plasmon, is looked for only where the plasmon lies under 5 eV.", "At 633 nm, depending on the polarisation, it reflects 43% across c and 38% along c, a contrast of 5 points.", "The absorption of a small sphere of it in water has no strong, clear peak between 0.5 and 5 eV, but rises to 57 μm² per μm³ by 5 eV. The sphere's plasmon needs ε₁ near −3.5 and a small ε₂.", "From 6.80 eV to 7.95 eV, ε₁ is negative for one polarisation and positive for another, and that is the widest of several such stretches. But to count as hyperbolic it has to be larger in size than ε₂ in both, and no such range is 0.05 eV wide. Within that stretch it comes nearest at 7.08 eV, where ε is 1.6 + 4.4i across c and −0.64 + 5.3i along c."]}, "run_times": {"this_property": ["r²SCAN single point with independent-particle optics (10 atoms, 245 k-points, 167 bands, k·p interpolation between the k-points): 2.4 min on 4 vCPUs (AMD EPYC)."]}}